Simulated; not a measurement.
{"formula": "SrCo2Al9", "space_group": "P6/mmm", "property": "Raman spectrum", "method": {"name": "harmonic modes at Γ, from force constants by perturbation theory in r²SCAN", "program": "The DFT code, with our own scripts for the modes and their symmetries", "known_error": "In our tests on 8 metals, half of 23 measured Raman lines were met within 2.1%, but three were 13 to 15% off."}, "notes": ["The lines' areas aren't calculated.", "The k-points can move a metal's low modes far: in our tests a denser mesh raised one by half in one metal, and made a large imaginary one real in another."], "caution": "Some of these results are doubtful; see the notes after them.", "structure": {"cell": {"a": 7.85, "c": 3.899}, "sites": [["Sr", "1a", 0, 0, 0], ["Co", "2c", "1/3", "2/3", 0], ["Al", "3f", 0.5, 0, 0], ["Al", "6m", 0.2152, 0.4304, 0.5]], "relaxed_in": "r²SCAN", "starting_structure": "a calculated one from the Materials Project"}, "values": {"lines_allowed_by_symmetry": 5, "strongest_line_cm-1": null, "strongest_line_percent_of_area": null, "strongest_line_efficiency_1e-9_per_cm_per_sr": null, "total_efficiency_1e-9_per_cm_per_sr": null, "lines": [{"frequency_cm-1": 209, "symmetry": "E2g", "kinetic_energy_and_motion": "Al 80%, Co 20%"}, {"frequency_cm-1": 258, "symmetry": "E1g", "kinetic_energy_and_motion": "Al 100%"}, {"frequency_cm-1": 288, "symmetry": "E2g", "kinetic_energy_and_motion": "Co 76%, Al 24%"}, {"frequency_cm-1": 296, "symmetry": "E2g", "kinetic_energy_and_motion": "Al 96%"}, {"frequency_cm-1": 315, "symmetry": "A1g", "kinetic_energy_and_motion": "Al 100%"}], "optical_modes_by_where_symmetry_allows_them": {"Raman": "A1g + E1g + 3E2g", "infrared": "3A2u + 5E1u", "neither Raman nor infrared": "A2g + 2B1g + 2B1u + 2B2u + 2E2u"}}, "ground_state": {"method": "r²SCAN", "program": "dft", "energy_above_hull_meV_per_atom": 0, "magnetic_order": "none"}, "notes_on_the_results": {"notes": ["In r²SCAN the crystal has no gap, so any laser would be in resonance.", "A separate calculation of its harmonic spectrum, by frozen waves, found no imaginary mode at its own wavevectors."]}, "run_times": {"this_property": ["r²SCAN DFPT Γ-point phonons with their ground state (12 atoms, 637 k-points): 7.2 min on 16 vCPUs (AMD EPYC)."]}}